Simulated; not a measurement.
{"formula": "ErAu", "space_group": "Cmcm", "property": "plasma frequency and Fermi velocity", "method": {"name": "r²SCAN", "program": "Our DFT code and BoltzTraP2 26.3.1", "known_error": "In our tests on 28 metals, its plasma frequencies missed the measured ones by 13% in the median and were mostly too high, most of all in the magnets Fe and FeSn, at 1.7 and 2.6 times the measured."}, "notes": ["BoltzTraP2 interpolated the bands from 914 irreducible k-points. The sums over the Fermi surface are at 300 K, without spin–orbit coupling. The plasma frequency is Drude's, unscreened. All electrons are taken to have one mean free path λ, which isn't calculated. Correlations that make electrons heavier are left out.", "The remaining notes are on the crystal's structure and ground state.", "Er is calculated as trivalent, with its 4f electrons held in the core, so their moment and levels are left out. Its PAW file is pslibrary's, regenerated with an added f projector that was set by agreement with VASP.", "The ground state's values with spin–orbit coupling are our DFT code's without it, plus the changes that VASP finds in r²SCAN, since our DFT code can't add it with our PAW files that hold 4f electrons in the core."], "caution": "The crystal's structure or ground state is in some doubt; see the notes after the results.", "structure": {"cell": {"a": 3.675, "b": 10.817, "c": 4.595}, "sites": [["Er", "4c", 0, 0.1386, 0.25], ["Au", "4c", 0, 0.4111, 0.25]], "relaxed_in": "r²SCAN", "starting_structure": "a calculated one from the Materials Project"}, "values": {"plasma_frequency_eV": 4.05, "rms_fermi_velocity_1e5_m_per_s": 4.74, "resistivity_times_mean_free_path_1e-16_ohm_m2": 15.2, "lowest_plasma_frequency_eV": 3.75, "highest_plasma_frequency_eV": 4.29, "resistivity_times_mean_free_path_along_best_axis_1e-16_ohm_m2": 13.8, "resistivity_times_mean_free_path_along_worst_axis_1e-16_ohm_m2": 17.2}, "ground_state": {"method": "r²SCAN", "program": "our DFT code", "energy_above_hull_meV_per_atom": 0, "magnetic_order_without_4f_moments": "none"}, "notes_on_the_results": {"notes": ["The plasma frequency is 4.29 eV along a, 4.10 along c and 3.75 along b, with a root mean square of 4.05.", "The resistivity times λ is 13.8 × 10⁻¹⁶ Ω m² along a, 15.2 along c and 17.2 along b, with a harmonic mean of 15.2.", "The remaining notes are on the crystal's structure and ground state.", "Only estimates put some other structures of this formula higher, so one may still be lower. They rest partly on a stored DFT result in VASP's r²SCAN, shifted by a fit to the scale of our DFT code's r²SCAN, and partly on a structure that a learned potential relaxed, and DFT didn't."]}, "run_times": {"this_property": ["Our DFT code, r²SCAN single point with band energies, 4 runs (4 atoms, 480 k-points): from 10 s to 15 s (both of those: bands at 320 k-points) on 4 vCPUs (AMD EPYC), summing to 50 s.", "Our DFT code, r²SCAN single point with band energies (4 atoms, 480 k-points, bands at 914 k-points): 11 s on 16 vCPUs (AMD EPYC).", "BoltzTraP2, band interpolation and Boltzmann transport, 3 runs (4 atoms, 4 bands): from 7 s (136 irreducible k-points) to 9 s (914 irreducible k-points) on 4 vCPUs (AMD EPYC), summing to 24 s.", "Together these used 7.9 vCPU-minutes."]}}